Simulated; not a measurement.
{"formula": "RuIr3Ga4", "space_group": "Pmmm", "property": "Bader charges", "method": {"name": "r²SCAN, with Bader's analysis of the density", "program": "our DFT code", "known_error": "In our tests on over 100 crystals, our DFT code's and VASP's mean charges of an element differed by 0.01 e in the median, and by about 0.3 e at most, in perchlorates, where our DFT code's match a calculation with all the electrons."}, "notes": ["Sites are numbered by element in the order of the structure's list, and are given only where an element's atoms differ by 0.05 e or more.", "A Bader charge is not an oxidation state: in a salt it's usually smaller, and in an alloy it also counts how the atoms share the space.", "Our own script averages the atoms' charges, and gives any maximum of the density on a bond between two like atoms of a non-metal or metalloid to those atoms.", "Electrons between the atoms, as in an electride, count as an atom's unless the density has a maximum there.", "The values leave out spin–orbit coupling."], "structure": {"cell": {"a": 3.019, "b": 4.257, "c": 8.53}, "sites": [["Ru", "1a", 0, 0, 0], ["Ir", "1c", 0, 0, 0.5], ["Ir", "2r", 0, 0.5, 0.2536], ["Ga", "1f", 0.5, 0.5, 0], ["Ga", "1h", 0.5, 0.5, 0.5], ["Ga", "2s", 0.5, 0, 0.2442]], "relaxed_in": "r²SCAN", "starting_structure": "a calculated one from the Alexandria database"}, "values": {"mean_charges_e": {"Ru": -0.54, "Ir": -0.91, "Ga": 0.82}, "charges_of_unlike_sites_e": {"Ir1": -0.87, "Ir2": -0.94, "Ga1": 0.74, "Ga2": 0.9, "Ga3": 0.82}, "mean_basin_volumes_Å3": {"Ru": 16.0, "Ir": 18.0, "Ga": 9.9}}, "ground_state": {"method": "r²SCAN", "program": "our DFT code", "energy_above_hull_meV_per_atom": 6, "magnetic_order": "none"}, "notes_on_the_results": {"notes": ["The remaining notes are on the crystal's structure and ground state.", "The crystal lies 6 meV per atom above another structure of this formula, one built by analogy with a form of Sc₄RuIr₃, in space group I4/mmm."]}, "run_times": {"this_property": ["Our DFT code, r²SCAN single point with Bader charges (8 atoms, 800 k-points): 33 s on 4 vCPUs (AMD EPYC)."]}}